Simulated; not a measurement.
{"material": "amorphous Al₅₃Ba₄₇ oxide", "nominal_atomic_percent": {"Al": 23.4, "Ba": 20.75, "O": 55.85}, "how_its_cells_were_made": "The learned potential PET-MAD-S 1.6 cooled 6 melts of about 102 atoms (starting temperature 3800 to 4300 K) at 84 to 94 K/ps, with its pressure corrected to DFT's, to 45% of their starting temperature, and then to 300 K in a few ps. VASP, in r²SCAN+rVV10 without spin, then relaxed each glass's atoms and volume at 0 K. Springs kept the hot anions from pairing. So fast a quench leaves more disorder than a real glass has, and the composition may really crystallise or unmix.", "cell": "Number 1 of 6. One cell's values scatter about the glass's.", "atoms_in_the_cell": {"Al": 24, "Ba": 21, "O": 57}, "structure": {"method": "A learned potential's quench, last relaxed in r²SCAN+rVV10 by our DFT code.", "cubic_cell_side_angstrom": 11.837, "positions_angstrom": {"Al": [[3.68, 6.86, 4.49], [8.86, 9.09, 3.54], [6.99, 6.23, 10.36], [3.92, 4.48, 8.06], [3.98, 0.22, 10.51], [0.04, 7.69, 9.2], [2.7, 8.83, 2.28], [11.6, 10.1, 2.37], [10.12, 1.31, 2.03], [2.2, 5.74, 1.97], [10.84, 1.71, 8.58], [2.79, 7.02, 7.47], [10.14, 5.98, 11.2], [5.21, 10.68, 0.97], [9.99, 10.53, 8.5], [6.41, 4.21, 8.0], [2.03, 2.0, 8.57], [2.76, 1.12, 5.58], [8.26, 10.19, 5.84], [2.16, 10.05, 4.54], [7.38, 0.28, 3.3], [0.46, 8.02, 0.33], [7.54, 3.04, 1.8], [9.78, 2.92, 11.31]], "Ba": [[4.3, 1.28, 2.93], [9.69, 4.6, 7.92], [5.89, 1.14, 6.98], [5.58, 4.08, 4.61], [5.93, 10.04, 8.97], [6.39, 7.34, 7.03], [1.03, 2.73, 2.0], [11.35, 0.32, 5.32], [7.58, 0.69, 10.94], [10.27, 5.63, 2.82], [11.06, 8.0, 5.93], [1.23, 4.77, 10.17], [0.55, 11.82, 11.06], [8.99, 2.97, 4.96], [6.36, 6.37, 1.99], [1.0, 4.2, 5.54], [5.55, 9.55, 4.28], [3.94, 7.8, 10.71], [1.92, 10.17, 8.04], [4.66, 3.47, 11.45], [8.55, 8.94, 11.59]], "O": [[8.63, 10.64, 9.55], [5.8, 2.98, 1.86], [1.14, 7.89, 10.56], [6.67, 10.38, 6.47], [4.18, 9.34, 1.56], [1.08, 7.34, 7.82], [9.57, 2.37, 9.64], [5.41, 7.01, 4.65], [10.84, 6.33, 9.59], [1.53, 10.1, 2.83], [8.18, 3.08, 0.18], [10.6, 9.01, 3.33], [2.12, 0.86, 7.21], [8.35, 10.81, 4.08], [11.78, 9.65, 0.68], [3.04, 8.52, 4.04], [3.3, 5.94, 8.81], [3.61, 5.95, 2.98], [5.12, 3.48, 8.92], [6.07, 11.32, 2.42], [10.61, 1.59, 0.36], [6.37, 10.23, 11.63], [5.45, 0.63, 9.65], [6.76, 1.37, 4.47], [7.38, 5.34, 8.87], [2.44, 4.69, 0.59], [10.5, 5.35, 5.51], [8.33, 1.32, 2.2], [0.46, 2.4, 9.27], [1.61, 1.72, 4.39], [3.39, 10.46, 10.11], [10.66, 2.28, 6.93], [6.61, 7.81, 9.74], [0.87, 9.97, 5.64], [7.37, 3.32, 6.89], [5.21, 5.05, 6.96], [9.64, 10.63, 6.76], [10.94, 6.98, 0.55], [2.76, 6.26, 5.86], [2.46, 3.57, 7.9], [3.86, 8.4, 7.59], [7.93, 4.33, 2.93], [10.99, 9.09, 8.7], [10.98, 11.72, 2.52], [2.74, 1.43, 10.1], [1.84, 7.52, 1.44], [3.32, 11.31, 4.94], [0.93, 5.04, 2.96], [10.66, 2.62, 3.05], [5.65, 5.81, 11.41], [4.24, 0.27, 0.45], [7.88, 8.39, 2.33], [10.72, 4.36, 11.52], [4.12, 2.2, 5.49], [11.16, 11.83, 8.78], [8.48, 8.53, 5.22], [8.45, 6.32, 11.35]]}}, "density": {"method": "The volume that VASP's r²SCAN+rVV10 gave after the learned potential's quench.", "known_error": "It was 4% from the measured density (root mean square) in 45 oxide glasses and dense films.", "g_per_cm3": 4.45}, "thermal_conductivity": {"method": "Calculated by the harmonic theory of Allen and Feldman, in r²SCAN+rVV10 without spin, by our plane-wave PAW DFT code. That relaxed the cell's atoms again at its volume, to 0.003 eV/Å, and found its force constants by perturbation theory, at 500 eV and Γ. They were interpolated to 4×4×4 wavevectors, with the long-ranged forces of the Born charges. A mode's diffusivity sums its couplings to the others by the heat flux, and we gave that sum's delta function a Gaussian's standard deviation of 0.99 meV, which is four spacings of the lower half of the modes. The modes have Bose–Einstein statistics, and the structure is frozen at every temperature. Anharmonicity, the long free paths of sound waves, any electrons' heat and a film's interfaces are left out.", "known_error": "It usually reads low, and it failed its check on films. For about 55 bulk oxide glasses at room temperature, it gave a median 0.8 of the measured value, and 0.65 to 1.1 for eight in ten. About a quarter of those were measured as diffusivities, which we multiplied by our own heat capacities. For 19 oxide and nitride films the median was 0.8 too, but that range was 0.5 to 1.6, and it predicted the changes between one laboratory's films no better than assuming none. In–Zn and In–Ga–Zn oxides read 0.45 to 0.75, and no oxide of Hf or Zr could be checked. Other temperatures are nearly unchecked, and the cold values can be much lower still, as Si₃N₄'s was at 100 K.", "at_300_k_w_per_m_k": 0.634, "along_x_y_and_z_at_300_k_w_per_m_k": [0.609, 0.655, 0.639], "by_temperature_w_per_m_k": {"100 K": 0.349, "150 K": 0.466, "200 K": 0.544, "250 K": 0.597, "300 K": 0.634, "400 K": 0.681, "500 K": 0.707, "600 K": 0.723}}, "dielectric_response": {"method": "Perturbation theory in r²SCAN+rVV10 by our DFT code, on a shifted 2×2×2 mesh, with the ions' part from the harmonic modes at Γ. One soft mode can dominate that part in a cell.", "known_error": "These weren't themselves checked against measurements. In 356 oxide cells both constants were a median 2% above those of a method in VASP, whose static constant erred by about 25% against measured oxides. That one was 1.6 to 1.8 times too high for five of nine films with much La or Zr, and only 0.4 to 0.6 of the four highest measured constants, those of Nb₂O₅, SrTa₂O₆, LaLuO₃ and a bismuth borate.", "electronic_dielectric_constant": 3.09, "static_dielectric_constant": 12.8, "mean_born_charges_e": {"Al": 2.5, "Ba": 2.61, "O": -2.01}}, "run_times": ["r²SCAN+rVV10 relaxation, perturbation theory with a field and Allen–Feldman sums in our DFT code (102 atoms): 503 s on 16 vCPUs (AMD EPYC)."]}